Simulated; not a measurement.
{"formula": "Rb3Pb2PaS6", "space_group": "C2/m", "property": "refractive index and optical absorption", "method": {"name": "r²SCAN+rVV10 by independent particles, moved to HSE06's gap, without excitons, local fields, phonons or spin–orbit coupling", "program": "dft", "known_error": "In our tests on 54 crystals with direct gaps over 1.2 eV, it missed the refractive index measured below the gap by 3% on average, while Abbe numbers were about a quarter too high, and absorption near the edge was often only half the measured."}, "notes": ["If p, d or f levels of Pb and Pa form a band edge, spin–orbit coupling mixes them, which can brighten a weak or forbidden transition, though not one that parity forbids, and can shrink the spread between polarisations. r²SCAN+rVV10 misplaces the f levels of Pa, so the transitions from or to them are unreliable.", "The onsets share the error of HSE06's gap. In our three tests on gaps that end in an empty f level, HSE06 without spin–orbit coupling lay 0 to 1.1 eV above the measured optical gap.", "Coordinates of k are in the reciprocal axes of the conventional cell.", "The remaining notes are on the crystal's structure and ground state.", "Few compounds of Pa have been made, so a missing competing phase is likelier than usual.", "Without spin–orbit coupling, the gap in r²SCAN+rVV10 of a compound of Pb, Bi or Po can be far wider than the real one, as it is in PbTe and Bi₂Te₃.", "With spin–orbit coupling a gap in r²SCAN+rVV10 is usually too narrow, so it needn't be nearer the real one than the gap without."], "caution": "Some of these results are doubtful; see the notes after them.", "structure": {"cell": {"a": 7.348, "b": 12.677, "c": 7.87, "beta": 107.94}, "sites": [["Rb", "2a", 0, 0, 0], ["Rb", "4g", 0, 0.3226, 0], ["Pb", "4h", 0, 0.1653, 0.5], ["Pa", "2d", 0, 0.5, 0.5], ["S", "4i", 0.2673, 0, 0.703], ["S", "8j", 0.2171, 0.3487, 0.6987]], "relaxed_in": "r²SCAN+rVV10", "starting_structure": "a calculated one from the Alexandria database"}, "values": {"refractive_index_at_long_wavelengths": 2.34, "electronic_permittivity": 5.46, "refractive_index_at_589_nm": 2.48, "refractive_index_at_589_nm_by_polarisation": {"perpendicular to the ab plane": 2.3, "along b": 2.56, "along a": 2.57}, "birefringence_at_long_wavelengths": 0.208, "birefringence_at_589_nm": 0.272, "abbe_number": 12, "onset_of_direct_absorption_at_1_per_μm_eV": 3.23, "onset_above_band_gap_eV": 0.55, "onset_of_direct_absorption_at_10_per_μm_eV": 3.56, "direct_absorption_at_589_nm_per_μm": 0, "efficiency_of_an_ideal_solar_cell_0.5_μm_thick_by_direct_absorption_percent": 2.6}, "ground_state": {"method": "r²SCAN+rVV10", "program": "dft", "energy_above_hull_meV_per_atom": 0, "magnetic_order": "none"}, "notes_on_the_results": {"notes": ["Every transition is moved up by 0.92 eV, which makes the least direct gap 2.79 eV, as in HSE06. The band gap in HSE06 is 2.68 eV, and without phonons nothing is absorbed between the two.", "The transition across r²SCAN+rVV10's least direct gap, at the zone-boundary point k = (0, 0, 0.5), is forbidden or nearly so: its Kane energy 2|p|²/m is under 0.01 eV. The first transition at that point whose mean Kane energy is 1 eV or more lies 2.01 eV higher.", "Direct absorption that is under 1 per μm, but can still matter in a thick piece, begins at the least direct gap of 2.79 eV.", "Some polarisation reaches 1 per μm at 3.20 eV, and at 3.50 eV all of them do, a spread of 0.30 eV. The first polarisation lies at 3° from a and the last perpendicular to the ab plane, 85° apart.", "Up to 10 eV, the mean ε₂, smoothed by 0.1 eV, has peaks of 3.8 at 4.0 eV, 10 at 6.0 eV and 3.6 at 8.4 eV.", "Sunlight (AM1.5G) offers 4.2 mA/cm² above the band gap of 2.68 eV, of which a film 500 nm thick on a mirror, with no reflection at its front, absorbs 1.2 by direct transitions. With only the radiative loss of a perfect absorber with that gap, a film's efficiency would be 2.6%.", "Spin–orbit coupling, which is left out, narrows the least direct gap by 0.14 eV, and may move the onsets by as much. The Abbe number would be lower, with the edge so near to blue light."]}, "run_times": {"this_property": ["HSE06 single point with band energies (12 atoms, 30 k-points, bands at 6 k-points): 2.7 min on 16 vCPUs (AMD EPYC).", "r²SCAN+rVV10 single point with independent-particle optics (12 atoms, 60 k-points, 30-point k-mesh for the optics, 126 bands, k·p interpolation between the k-points): 77 s on 4 vCPUs (AMD EPYC).", "r²SCAN+rVV10 single point with independent-particle optics (12 atoms, 60 k-points, 1 k-point for the optics, 35 empty bands): 40 s on 4 vCPUs (AMD EPYC).", "Together these used 50 vCPU-minutes."]}}